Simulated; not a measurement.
{"formula": "Sc3ZrIr4", "space_group": "R-3m", "property": "orbital make-up of the electronic states", "method": {"name": "r²SCAN, with Löwdin's projections of the states", "program": "our DFT code", "known_error": "In our tests on 61 crystals, our DFT code and VASP agreed within 0.05 eV on a centre and 1 point on a share nine times in ten, but another choice of orbitals often changes a share by 10 to 60% of itself, and typically moves a centre by 0.1 eV, or by 0.3 for an early metal's d and 0.7 for a metal's p."}, "notes": ["Our DFT code projects the states on free atoms' orbitals, made orthogonal by Löwdin's method, and our own script averages over energy, so counts and shares are approximate.", "A shell's centre is the mean energy of the middle 80% of its filled states, over all its element's atoms, and its marks are the means around their 10% and 90% points. Its count includes its share of the bonds, so a formally empty shell has one too.", "Energies are from the Fermi level, and states are counted down to −12 eV, or −17 for Sc 3d and Zr 4d. A shell may have gaps between its marks, so its centre is a mean and needn't be a level. Weight in a distant band can pull a mark far out, and the centre too.", "Densities of states are of both spins, and are converged to about 5%, except beside narrow peaks and in dips. Those at the Fermi level are averaged over about 0.1 eV, so beside a steep edge they take in its tail.", "The rest of the states lies in shells that aren't named, such as most elements' outer s, or in no orbital, as between the atoms. Most metals' empty p shells aren't projected on, so their neighbours' counts and shares take in part of that weight.", "The d shell of Sc is wide enough to take in part of the neighbours' states, so its weight in the filled states and at the Fermi level can be too high.", "These states are calculated without spin–orbit coupling, which would split Ir 5d."], "caution": "The crystal's structure or ground state is in some doubt; see the notes after the results.", "structure": {"cell": {"a": 4.583, "c": 22.445}, "sites": [["Sc", "3a", 0, 0, 0], ["Sc", "6c", 0, 0, 0.252], ["Zr", "3b", 0, 0, 0.5], ["Ir", "6c", 0, 0, 0.1259], ["Ir", "6c", 0, 0, 0.3759]], "relaxed_in": "r²SCAN", "starting_structure": "a calculated one from the Alexandria database"}, "values": {"filled_shells": {"Sc 3d": {"electrons_per_atom": 1.8, "centre_eV": -3.27, "lower_mark_eV": -5.2, "upper_mark_eV": -1.3}, "Zr 4d": {"electrons_per_atom": 3.0, "centre_eV": -3.72, "lower_mark_eV": -5.5, "upper_mark_eV": -1.3}, "Ir 5d": {"electrons_per_atom": 8.1, "centre_eV": -3.4, "lower_mark_eV": -4.9, "upper_mark_eV": -2.0}}, "states_at_the_fermi_level_per_eV_per_atom": 0.44, "mean_states_per_eV_per_atom_in_ranges_from_the_fermi_level": {"−1.5 to 0 eV": 0.29, "−0.3 to 0 eV": 0.36, "0 to 0.3 eV": 0.67, "0 to 1.5 eV": 0.9}, "shares_at_the_fermi_level_percent": {"Ir 5d": 53, "Sc 3d": 20, "Zr 4d": 11, "the rest": 17}, "states_at_the_fermi_level_per_eV_per_atom_of_its_element": {"Sc 3d": 0.24, "Zr 4d": 0.38, "Ir 5d": 0.47}}, "ground_state": {"method": "r²SCAN", "program": "our DFT code", "energy_above_hull_meV_per_atom": 27, "magnetic_order": "ferromagnetic", "kind_of_order_is_decided_in_this_method": false}, "notes_on_the_results": {"notes": ["Within 1.5 eV of the Fermi level the density of states, per eV and atom and averaged over about 0.1 eV, is highest (1.51) at the upper end of that range. Within 1.5 eV of the Fermi level it is lowest (0.15) at −0.65 eV.", "The remaining notes are on the crystal's structure and ground state.", "The magnetic order is undecided, since the lowest states are too close to rank with confidence. DFT often gives a metal weak moments that the real one lacks, so this one's may not be real."]}, "run_times": {"this_property": ["Our DFT code, r²SCAN single point with density of states (8 atoms, 9×9×9 k-mesh, 17×17×17 k-mesh for the density of states, spin-polarised): 55 s on 16 vCPUs (AMD EPYC)."]}}